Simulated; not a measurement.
{"material": "amorphous SiO₂/largely crystalline HfO₂ with an oxide layer of Sc, at 10.9×10¹⁴ cations/cm²", "family": "thinner and thicker dipole layers between amorphous silica and largely crystalline hafnia", "design": {"dopant": "Sc", "codopant": null, "share": 50, "cations": 12}, "added_cations_1e14_per_cm2": {"Sc": 10.88}, "method": "Learned potentials made this structure. NEP89 quenched the two films, and PET-MAD relaxed them, and then, with every mass set to 25 u, melted the middle of the stack at 5000 K, held it at 3200 K for 4.5 ps, cooled it to 1400 K in 9 ps and then to 100 K, and relaxed it. r²SCAN at 500 eV (PAW, Γ point, dipole correction) then relaxed it for up to 12 steps, towards 0.12 eV/Å. Atoms tagged 0 stayed where the potentials put them, and those tagged 2 moved as one body. The undoped stacks' and crystalline oxides' values were calculated beforehand in the DFT code, with the same PAW files. A threshold shift is the vacuum step of a blank, which is the same stack with a layer of HfO₂, less this stack's. The blank's layer has as many cations as this one. What HSE06 adds to the blank is taken from a blank with eight. No cell was tested for whether bonds still join the silica to the hafnia.", "check_against_measurements": "At this dose the method failed its check. With La, Al and Y, mean shifts from the blank were 0.37 V off, where predicting no shift gives 0.29, though the three came out in the measured order. From the stack with no layer, which wasn't the check's zero, they were 0.20 V off. The measured values were interpolated or scaled from other doses, and the other elements and quantities are unchecked at this one. Measured with Sc alone, in other stacks: −0.05 V for a whole film of its oxide, with fixed charge taken out (Adachi et al., ECS Transactions 11(4), 157, 2007).", "limits": "There is no silicon channel, gate metal or fixed charge, and the layer was put at the interface by hand. The potentials have no explicit long-range electrostatics. PET-MAD's energies favour large dipoles more than r²SCAN's do, so it probably exaggerates differences between layers. The slab's free faces can set its gap. The melt's height is fixed by an assumed volume for each oxide, which the added thickness mostly repeats.", "note": "This is one small glass. Its step scatters from glass to glass by 0.6 to 1.2 V, depending on the layer, so only the mean of many is a prediction. A state's shares are as the DFT code divides it among the atoms, and another division would give other shares.", "zero_of_the_shifts": "The blank only adds HfO₂ to HfO₂, which should shift nothing, yet its vacuum step lies 0.41 ± 0.05 V from that of the stack with no layer, for an unknown cause. So the zero of these shifts is unsure by about that much, and those from the blank were mostly more negative than the measured ones. This layer's mean shift is negative from the blank and positive from the stack with no layer, so the calculation doesn't show which way it moves a threshold.", "threshold_shift_of_all_cells_V": {"mean": -0.152, "standard_error": 0.078, "cells": 127, "mean_from_the_stack_with_no_layer": 0.263}, "r2SCAN": {"vacuum_step_hafnia_less_silica_eV": -1.577, "slab_gap_eV": 4.036, "highest_filled_state_shares": {"Si": 0.03, "O": 0.95, "Hf": 0.0, "Sc": 0.02}, "lowest_empty_state_shares": {"Si": 0.01, "O": 0.33, "Hf": 0.12, "Sc": 0.55}, "threshold_shift_V": -0.393, "largest_force_left_eV_per_angstrom": 0.098, "dopants": {"Sc": {"effective_coordination_number": 4.6, "oxygen_bond_angstrom": 2.048, "share_of_its_oxygens_on_Si": 0.52, "share_of_its_oxygens_on_Hf": 0.5}}, "Si_O_Si_bridges": 38, "oxygens_on_one_Si": 20, "O_O_bonds": 0}, "structure_from_the_learned_potentials": {"cell_angstrom": [10.5, 10.5, 29.0], "elements": "Si O Si O O Si Si O Si O O O O Si O Si O O O O Si O Si O O Si Si Si O O O O Si O O Si O O O Si O O O Si O Si O O O O O O O Si Si O O O O O O O Si Si Si O Si O O Si O O O Hf O O O Hf Hf O Hf O O O O O O O O O O Hf O O O Hf O O O Hf O O O O O Hf O O O Hf O Hf O Hf Hf O Hf O O O O O Hf Hf O Hf Hf O O O Hf O Hf Hf O O Hf O O O Hf O Hf Hf Sc O O O O O O Sc Sc O Sc O Sc O Sc O O O O O O Sc O O Sc Sc Sc Sc O Sc", "tags": "000011000110111111111010000111101010110101001101010011001110000000001100122111212212122122211111112122112221221221221211122211112212211221222111111111111111111111111111111111", "positions_angstrom": [[4.75, 7.036, 8.375], [2.42, 5.132, 5.629], [0.911, 1.338, 5.894], [9.968, 1.146, 5.125], [6.947, 0.822, 12.312], [7.407, 5.612, 9.073], [4.015, 5.354, 6.006], [6.361, 6.863, 8.585], [9.177, 10.267, 5.558], [10.317, 8.577, 9.443], [9.899, 6.495, 14.106], [8.077, 5.046, 7.727], [5.617, 5.694, 11.597], [3.45, 5.266, 15.188], [6.736, 4.293, 9.798], [9.752, 8.894, 10.92], [0.491, 3.986, 10.104], [10.054, 7.605, 11.901], [4.67, 3.095, 10.986], [2.3, 8.026, 9.421], [1.427, 4.826, 9.069], [4.184, 5.686, 7.615], [2.927, 6.954, 10.523], [8.884, 2.545, 7.84], [4.571, 6.675, 5.218], [6.017, 2.934, 5.982], [1.333, 4.062, 6.222], [6.917, 10.418, 10.984], [5.566, 3.114, 15.531], [6.619, 3.634, 12.633], [2.555, 7.289, 12.022], [9.097, 10.41, 7.198], [9.14, 6.436, 12.637], [2.568, 8.235, 5.238], [2.256, 6.319, 15.082], [8.727, 3.839, 6.866], [0.023, 10.118, 11.677], [6.895, 0.883, 9.626], [7.56, 3.459, 5.777], [5.883, 4.127, 11.196], [10.188, 4.301, 6.229], [8.156, 9.268, 10.88], [1.618, 2.688, 5.388], [0.97, 7.788, 8.59], [0.663, 6.167, 8.567], [0.277, 1.075, 10.983], [4.386, 8.223, 7.314], [4.394, 0.908, 8.921], [6.209, 0.022, 7.233], [9.834, 0.937, 9.659], [0.701, 8.116, 7.056], [10.209, 9.089, 5.037], [9.402, 4.94, 12.034], [9.192, 1.61, 16.039], [6.171, 10.5, 5.603], [0.667, 1.459, 7.493], [8.153, 6.508, 10.164], [4.426, 0.263, 19.534], [4.451, 7.231, 9.965], [5.818, 1.536, 5.142], [7.659, 10.104, 5.028], [1.819, 3.884, 7.744], [4.148, 8.184, 5.692], [5.887, 1.155, 8.343], [1.2, 8.951, 5.752], [4.926, 4.071, 5.589], [9.696, 1.158, 8.084], [5.078, 9.391, 5.102], [5.695, 9.365, 11.063], [0.11, 3.904, 11.692], [1.77, 10.483, 5.763], [5.759, 2.565, 7.552], [7.854, 1.179, 15.24], [4.348, 2.481, 23.548], [0.348, 9.485, 21.96], [9.757, 7.279, 19.576], [8.556, 5.485, 17.588], [2.746, 9.564, 19.578], [7.014, 7.731, 22.445], [6.392, 2.805, 18.365], [4.35, 5.98, 23.547], [3.205, 0.732, 23.97], [5.177, 0.609, 14.884], [5.647, 7.73, 23.918], [2.748, 1.548, 14.227], [0.35, 5.983, 21.959], [5.598, 9.484, 21.961], [4.458, 5.64, 16.453], [0.395, 4.231, 23.914], [8.124, 2.481, 22.156], [8.126, 5.982, 22.154], [8.195, 5.93, 19.506], [6.893, 7.471, 20.345], [0.092, 7.752, 16.789], [1.739, 4.004, 20.311], [1.056, 7.134, 18.522], [3.809, 2.55, 17.951], [2.846, 0.195, 16.406], [8.454, 4.232, 23.967], [4.906, 6.089, 19.996], [5.595, 2.482, 21.961], [3.206, 7.732, 23.969], [6.745, 0.979, 20.293], [7.263, 5.435, 15.345], [0.345, 2.48, 21.957], [9.599, 2.48, 23.544], [3.203, 4.232, 23.972], [5.828, 9.096, 17.693], [5.645, 4.23, 23.917], [9.602, 9.48, 23.548], [1.645, 9.01, 14.59], [9.599, 5.98, 23.545], [0.398, 0.732, 23.917], [5.018, 2.241, 19.676], [1.763, 4.232, 22.444], [2.876, 9.482, 22.157], [1.05, 9.533, 16.49], [5.598, 5.981, 21.96], [1.127, 2.769, 18.039], [7.807, 8.397, 15.563], [9.492, 1.055, 20.01], [8.456, 0.733, 23.972], [4.35, 9.482, 23.546], [7.013, 0.732, 22.446], [10.1, 2.877, 15.451], [6.159, 9.439, 19.664], [4.458, 7.568, 17.341], [4.322, 4.143, 19.93], [2.873, 2.482, 22.159], [2.877, 5.98, 22.158], [8.082, 2.467, 19.463], [5.646, 0.733, 23.919], [1.762, 0.731, 22.442], [9.764, 9.542, 19.974], [1.806, 7.938, 20.332], [8.125, 9.482, 22.164], [1.764, 7.731, 22.443], [8.076, 9.472, 19.094], [8.456, 7.729, 23.971], [0.397, 7.733, 23.916], [7.012, 4.231, 22.443], [7.149, 4.326, 20.346], [2.6, 4.163, 18.564], [3.902, 2.045, 15.944], [6.318, 4.554, 16.818], [9.509, 3.9, 19.47], [10.209, 2.308, 11.934], [4.336, 5.183, 13.888], [1.02, 5.318, 17.765], [1.836, 1.299, 10.748], [3.218, 6.156, 18.743], [6.535, 7.468, 10.975], [1.356, 7.246, 13.644], [1.27, 4.174, 12.784], [3.451, 9.933, 14.672], [0.724, 9.585, 18.621], [6.438, 9.64, 15.846], [1.818, 0.698, 20.361], [3.75, 1.452, 10.588], [2.634, 8.433, 17.699], [2.617, 5.424, 10.018], [4.46, 8.134, 19.623], [8.784, 2.238, 17.511], [6.061, 6.077, 18.372], [2.738, 3.795, 15.611], [0.619, 2.327, 19.912], [7.589, 6.866, 12.78], [10.166, 0.341, 16.163], [1.345, 2.924, 14.28], [6.241, 5.409, 13.595], [6.552, 1.925, 13.899], [10.104, 3.928, 17.444], [4.664, 8.476, 15.518], [8.806, 6.829, 15.853]]}, "structure_after_r2SCAN": {"cell_angstrom": [10.5, 10.5, 29.0], "elements": "Si O Si O O Si Si O Si O O O O Si O Si O O O O Si O Si O O Si Si Si O O O O Si O O Si O O O Si O O O Si O Si O O O O O O O Si Si O O O O O O O Si Si Si O Si O O Si O O O Hf O O O Hf Hf O Hf O O O O O O O O O O Hf O O O Hf O O O Hf O O O O O Hf O O O Hf O Hf O Hf Hf O Hf O O O O O Hf Hf O Hf Hf O O O Hf O Hf Hf O O Hf O O O Hf O Hf Hf Sc O O O O O O Sc Sc O Sc O Sc O Sc O O O O O O Sc O O Sc Sc Sc Sc O Sc", "tags": "000011000110111111111010000111101010110101001101010011001110000000001100122111212212122122211111112122112221221221221211122211112212211221222111111111111111111111111111111111", "positions_angstrom": [[4.75, 7.036, 8.375], [2.42, 5.132, 5.629], [0.911, 1.338, 5.894], [9.968, 1.146, 5.125], [7.146, 0.848, 12.216], [7.417, 5.618, 9.057], [4.015, 5.354, 6.006], [6.361, 6.863, 8.585], [9.177, 10.267, 5.558], [10.348, 8.643, 9.402], [9.986, 6.452, 13.966], [8.077, 5.046, 7.727], [5.691, 5.72, 11.499], [3.542, 5.218, 14.967], [6.758, 4.277, 9.734], [9.772, 8.909, 10.878], [0.494, 3.954, 10.049], [10.1, 7.589, 11.792], [4.709, 3.11, 10.987], [2.311, 8.011, 9.401], [1.431, 4.829, 9.051], [4.184, 5.686, 7.615], [2.95, 6.942, 10.49], [8.884, 2.545, 7.84], [4.571, 6.675, 5.218], [6.017, 2.934, 5.982], [1.333, 4.062, 6.222], [6.976, 10.429, 10.927], [5.733, 3.136, 15.267], [6.734, 3.681, 12.524], [2.624, 7.299, 11.985], [9.097, 10.41, 7.198], [9.181, 6.428, 12.521], [2.568, 8.235, 5.238], [2.383, 6.31, 14.982], [8.727, 3.839, 6.866], [0.015, 10.123, 11.673], [6.946, 0.874, 9.571], [7.56, 3.459, 5.777], [5.929, 4.141, 11.133], [10.188, 4.301, 6.229], [8.175, 9.247, 10.804], [1.618, 2.688, 5.388], [0.97, 7.788, 8.59], [0.651, 6.172, 8.586], [0.306, 1.069, 10.974], [4.386, 8.223, 7.314], [4.421, 0.907, 8.977], [6.209, 0.022, 7.233], [9.841, 0.972, 9.669], [0.701, 8.116, 7.056], [10.209, 9.089, 5.037], [9.405, 4.919, 11.947], [9.41, 1.599, 15.79], [6.171, 10.5, 5.603], [0.667, 1.459, 7.493], [8.186, 6.511, 10.13], [4.726, 0.271, 19.188], [4.463, 7.258, 9.954], [5.818, 1.536, 5.142], [7.659, 10.104, 5.028], [1.819, 3.884, 7.744], [4.148, 8.184, 5.692], [5.887, 1.155, 8.343], [1.2, 8.951, 5.752], [4.926, 4.071, 5.589], [9.696, 1.158, 8.084], [5.078, 9.391, 5.102], [5.724, 9.42, 11.097], [0.137, 3.918, 11.634], [1.77, 10.483, 5.763], [5.759, 2.565, 7.552], [8.023, 1.16, 15.091], [4.672, 2.496, 23.218], [0.672, 9.5, 21.63], [10.043, 7.324, 19.304], [8.854, 5.504, 17.368], [3.036, 9.58, 19.269], [7.338, 7.746, 22.115], [6.688, 2.812, 18.082], [4.675, 5.995, 23.217], [3.529, 0.747, 23.64], [5.361, 0.628, 14.635], [5.971, 7.744, 23.588], [2.961, 1.505, 13.861], [0.674, 5.998, 21.629], [5.922, 9.498, 21.631], [4.584, 5.548, 16.22], [0.719, 4.246, 23.584], [8.448, 2.496, 21.826], [8.45, 5.996, 21.824], [8.511, 5.954, 19.257], [7.218, 7.499, 20.019], [0.33, 7.778, 16.523], [2.051, 3.998, 19.989], [1.332, 7.143, 18.227], [4.099, 2.56, 17.638], [3.072, 0.205, 16.106], [8.778, 4.246, 23.637], [5.155, 6.108, 19.695], [5.92, 2.497, 21.631], [3.53, 7.747, 23.639], [7.035, 0.982, 19.979], [7.386, 5.491, 15.217], [0.669, 2.495, 21.627], [9.924, 2.495, 23.214], [3.528, 4.247, 23.642], [6.061, 9.083, 17.377], [5.97, 4.245, 23.587], [9.926, 9.495, 23.218], [1.875, 9.008, 14.351], [9.923, 5.995, 23.215], [0.722, 0.747, 23.587], [5.295, 2.245, 19.359], [2.087, 4.246, 22.114], [3.2, 9.497, 21.827], [1.29, 9.561, 16.222], [5.922, 5.996, 21.63], [1.423, 2.778, 17.713], [8.059, 8.46, 15.318], [9.786, 1.051, 19.76], [8.78, 0.748, 23.642], [4.674, 9.496, 23.216], [7.337, 0.746, 22.116], [10.261, 2.882, 15.171], [6.447, 9.453, 19.327], [4.696, 7.554, 17.032], [4.617, 4.159, 19.597], [3.197, 2.497, 21.829], [3.201, 5.995, 21.828], [8.385, 2.461, 19.193], [5.97, 0.748, 23.589], [2.087, 0.746, 22.112], [10.018, 9.543, 19.669], [2.098, 7.958, 20.02], [8.449, 9.497, 21.834], [2.089, 7.746, 22.113], [8.356, 9.516, 18.728], [8.78, 7.743, 23.641], [0.721, 7.748, 23.586], [7.336, 4.246, 22.113], [7.454, 4.345, 20.03], [2.885, 4.183, 18.24], [4.067, 2.022, 15.64], [6.457, 4.508, 16.627], [9.828, 3.868, 19.187], [10.321, 2.312, 11.972], [4.387, 5.166, 13.644], [1.275, 5.322, 17.506], [1.865, 1.267, 10.735], [3.46, 6.19, 18.476], [6.575, 7.5, 10.922], [1.425, 7.213, 13.566], [1.341, 4.261, 12.652], [3.683, 9.899, 14.352], [0.994, 9.636, 18.34], [6.678, 9.679, 15.554], [2.159, 0.735, 20.042], [3.789, 1.456, 10.649], [2.893, 8.45, 17.401], [2.632, 5.416, 9.992], [4.736, 8.154, 19.342], [9.097, 2.199, 17.282], [6.266, 6.12, 18.049], [2.851, 3.73, 15.334], [0.916, 2.327, 19.583], [7.648, 6.895, 12.707], [10.426, 0.361, 15.802], [1.48, 2.826, 13.974], [6.313, 5.434, 13.511], [6.74, 1.98, 13.753], [10.375, 3.94, 17.153], [4.896, 8.45, 15.205], [8.973, 6.861, 15.699]]}, "run_times": ["melt and quench of 2 cells with the learned potential PET-MAD, 64 runs (174 atoms): 2,165 to 7,647 s each on 4 vCPUs (AMD EPYC, Intel Xeon).", "r²SCAN relaxation, 128 runs (174 atoms): 92 to 1,336 s each on 16 vCPUs (AMD EPYC, Intel Xeon).", "HSE06 single point, 4 runs (174 atoms): 486 to 856 s each on 16 vCPUs (AMD EPYC, Intel Xeon)."]}